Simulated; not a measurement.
{"formula": "C24H20N2O10", "space_group": "P1", "property": "refractive index and optical absorption", "method": {"name": "r²SCAN+rVV10 by independent particles, moved to HSE06's gap, without excitons, local fields, phonons or spin–orbit coupling", "program": "dft", "known_error": "In our tests on three crystals of molecules or rare-gas atoms the refractive index was 6 to 9% too high, partly because their relaxed cells are denser than the measured ones."}, "notes": ["Local fields, which are strong in a molecule or a molecular ion, would lower the index most along its bonds, and can halve the birefringence, though they hardly changed a carbonate's.", "The onsets rest on HSE06's gap, which is too narrow in such crystals, and leave out excitons, which lower a real edge and so take back much of that error, or reverse it. In our two tests, that gap lay 0.3 and 0.4 eV above the measured edge of absorption.", "Coordinates of k are in the reciprocal axes of the conventional cell.", "The remaining notes are on the crystal's structure and ground state.", "In a crystal of molecules, the gap in r²SCAN+rVV10 was typically 35 to 45% narrower than by G₀W₀ in our tests."], "structure": {"cell": {"a": 4.928, "b": 10.126, "c": 11.321, "alpha": 74.09, "beta": 82.23, "gamma": 78.07}, "sites": [["C", "1a", 0, 0, 0], ["C", "1a", 0.002, 0.5021, 0.704], ["C", "1a", 0.0319, 0.8394, 0.0497], ["C", "1a", 0.1136, 0.281, 0.3449], ["C", "1a", 0.1703, 0.0335, 0.3545], ["C", "1a", 0.1962, 0.4116, 0.2987], ["C", "1a", 0.1919, 0.0328, 0.8834], ["C", "1a", 0.2215, 0.747, 0.6329], ["C", "1a", 0.263, 0.1618, 0.3065], ["C", "1a", 0.333, 0.6341, 0.5828], ["C", "1a", 0.4259, 0.4228, 0.2154], ["C", "1a", 0.4991, 0.1776, 0.2214], ["C", "1a", 0.5474, 0.1429, 0.5661], ["C", "1a", 0.5495, 0.4764, 0.8785], ["C", "1a", 0.5789, 0.3054, 0.1771], ["C", "1a", 0.5829, 0.6328, 0.4886], ["C", "1a", 0.6517, 0.5988, 0.8462], ["C", "1a", 0.6704, 0.3657, 0.824], ["C", "1a", 0.8018, 0.1436, 0.4748], ["C", "1a", 0.8721, 0.8138, 0.1765], ["C", "1a", 0.8808, 0.6152, 0.7571], ["C", "1a", 0.8953, 0.3773, 0.7379], ["C", "1a", 0.9394, 0.025, 0.4376], ["C", "1a", 0.9941, 0.7383, 0.7181], ["H", "1a", 0.0783, 0.5005, 0.3294], ["H", "1a", 0.2575, 0.079, 0.0597], ["H", "1a", 0.2831, 0.943, 0.3241], ["H", "1a", 0.2709, 0.0188, 0.7143], ["H", "1a", 0.3193, 0.4351, 0.5824], ["H", "1a", 0.3195, 0.8383, 0.6033], ["H", "1a", 0.4083, 0.8057, 0.1011], ["H", "1a", 0.3722, 0.4645, 0.946], ["H", "1a", 0.4883, 0.5239, 0.1795], ["H", "1a", 0.5568, 0.684, 0.8877], ["H", "1a", 0.5824, 0.2711, 0.8484], ["H", "1a", 0.6178, 0.0867, 0.1941], ["H", "1a", 0.7622, 0.3151, 0.1128], ["H", "1a", 0.7738, 0.3521, 0.4542], ["H", "1a", 0.7839, 0.0419, 0.9794], ["H", "1a", 0.8562, 0.9298, 0.4747], ["H", "1a", 0.8912, 0.7466, 0.3511], ["H", "1a", 0.902, 0.8263, 0.7562], ["H", "1a", 0.9258, 0.801, 0.9902], ["H", "1a", 0.9924, 0.2934, 0.6956], ["O", "1a", 0.0226, 0.7578, 0.2697], ["O", "1a", 0.071, 0.0597, 0.0879], ["O", "1a", 0.1195, 1.0013, 0.7893], ["O", "1a", 0.3098, 0.772, 0.0482], ["O", "1a", 0.3973, 0.0827, 0.8839], ["O", "1a", 0.4281, 0.256, 0.5866], ["O", "1a", 0.4806, 0.0245, 0.612], ["O", "1a", 0.6179, 0.8497, 0.1867], ["O", "1a", 0.6475, 0.5301, 0.444], ["O", "1a", 0.7015, 0.7371, 0.4653], ["N", "1a", 0.2228, 0.5187, 0.618], ["N", "1a", 0.8886, 0.2649, 0.4287]], "relaxed_in": "r²SCAN+rVV10", "starting_structure": "a measured one from the Crystallography Open Database"}, "values": {"refractive_index_at_long_wavelengths": 1.79, "electronic_permittivity": 3.2, "refractive_index_at_589_nm": 1.86, "refractive_index_at_589_nm_by_polarisation": {"at 39° from c": 1.54, "at 28° from b": 1.87, "at 42° from a": 2.12}, "birefringence_at_long_wavelengths": 0.488, "birefringence_at_589_nm": 0.584, "abbe_number": 14, "onset_of_direct_absorption_at_1_per_μm_eV": 3.39, "onset_above_band_gap_eV": 0.12, "onset_of_direct_absorption_at_10_per_μm_eV": 3.94, "direct_absorption_at_589_nm_per_μm": 0, "efficiency_of_an_ideal_solar_cell_0.5_μm_thick_by_direct_absorption_percent": 2.0}, "ground_state": {"method": "r²SCAN+rVV10", "program": "dft", "energy_above_hull_meV_per_atom": 198, "magnetic_order": "none"}, "notes_on_the_results": {"notes": ["Every transition is moved up by 0.77 eV, which makes the least direct gap 3.28 eV, as in HSE06. That is also its band gap, to within 0.02 eV.", "The transition across r²SCAN+rVV10's least direct gap, at the zone-boundary point k = (0.5, 0, 0.5), is weak: its Kane energy 2|p|²/m is 0.05 eV, as a mean over polarisations. The first transition at that point whose mean Kane energy is 1 eV or more lies 0.90 eV higher.", "Some polarisation reaches 1 per μm at 3.28 eV, and at 3.54 eV all of them do, a spread of 0.26 eV. The first polarisation lies at 50° from c and the last at 32° from c, 80° apart. In between, the strongest absorption falls back to 0.90 per μm, at 3.36 eV.", "Up to 10 eV, the mean ε₂, smoothed by 0.1 eV, has 5 peaks, of which the lowest in energy and the most prominent are 3.4 at 4.2 eV, 2.7 at 5.3 eV, 3.1 at 5.8 eV and 1.7 at 8.3 eV."]}, "run_times": {"this_property": ["HSE06 single point with band energies (56 atoms, 20 k-points, bands at 6 k-points): 44 s on 32 vCPUs (AMD EPYC).", "r²SCAN+rVV10 single point with independent-particle optics (56 atoms, 36 k-points, 18-point k-mesh for the optics, 224 bands, k·p interpolation between the k-points): 62 s on 16 vCPUs (AMD EPYC).", "r²SCAN+rVV10 single point with independent-particle optics (56 atoms, 36 k-points, 1 k-point for the optics, 78 empty bands): 51 s on 16 vCPUs (AMD EPYC).", "Together these used 54 vCPU-minutes."]}}